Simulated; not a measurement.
{"formula": "CaCu3Zn2", "space_group": "Cmcm", "property": "electric field gradients and quadrupole couplings", "method": {"name": "r²SCAN", "program": "dft", "known_error": "In our tests on 74 crystals, 83 quadrupole couplings of various elements lay typically 10% from the measured ones, and within 25% four times in five, though small ones can be far off."}, "notes": ["The gradients are for atoms at rest. Vzz is the tensor's principal value of largest size. A coupling is the size of eQVzz/h, for the isotope's tabulated quadrupole moment Q (Stone, IAEA, INDC(NDS)-0833, 2021). A site's number counts its element's sites in the structure's order."], "caution": "Some of these results are doubtful; see the notes after them.", "values": {"sites": {"Ca": {"Vzz_1e21_V_per_m2": 1.82, "asymmetry": 0.7, "isotope": "43Ca", "quadrupole_coupling_size_MHz": 1.8, "highest_NQR_line_MHz": 0.365}, "Cu1": {"Vzz_1e21_V_per_m2": -2.73, "asymmetry": 0.67, "Vzz_axis": "along a", "isotope": "63Cu", "quadrupole_coupling_size_MHz": 14.5, "highest_NQR_line_MHz": 7.8}, "Cu2": {"Vzz_1e21_V_per_m2": 3.5, "asymmetry": 0.47, "Vzz_axis": "at 57° to its shortest bond (to Cu)", "isotope": "63Cu", "quadrupole_coupling_size_MHz": 18.6, "highest_NQR_line_MHz": 9.64}, "Zn": {"Vzz_1e21_V_per_m2": 2.79, "asymmetry": 0.27, "isotope": "67Zn", "quadrupole_coupling_size_MHz": 8.23, "highest_NQR_line_MHz": 2.43}}}, "structure": {"cell": {"a": 9.597, "b": 8.265, "c": 4.97}, "sites": [["Ca", "4c", 0, 0.1902, 0.25], ["Cu", "4c", 0, 0.5664, 0.25], ["Cu", "8g", 0.1925, 0.7622, 0.25], ["Zn", "8e", 0.2775, 0, 0]], "relaxed_in": "r²SCAN", "starting_structure": "a calculated one from the Alexandria database"}, "ground_state": {"method": "r²SCAN", "program": "dft", "energy_above_hull_meV_per_atom": 43, "magnetic_order": "none"}, "notes_on_the_results": {"notes": ["By Löwdin's projections, Cu1's d orbitals hold 9.82 electrons, and dxy + dx²−y² − (dxz + dyz)/2 − dz² is +0.02, with z along the axis of Vzz; Cu2's d orbitals hold 9.81 electrons, and dxy + dx²−y² − (dxz + dyz)/2 − dz² is −0.02, with z along the axis of Vzz. These counts move charge from anions to cations, so they compare only between sites with like neighbours, and to about 0.03 electron. A positive imbalance makes Vzz more positive, but uneven p orbitals, which aren't counted, often outweigh it.", "At Ca and Zn, a coarser mesh of k-points may change the gradient by up to a quarter, or by 0.04 × 10²¹ V/m² where it is small.", "The remaining notes are on the crystal's structure and ground state.", "Another structure of this formula, one from Alexandria in space group P6/mmm, lies 43 meV per atom below the crystal."]}, "run_times": {"this_property": ["r²SCAN single point with electric field gradients (12 atoms, 1,000 k-points): 15 s on 16 vCPUs (AMD EPYC).", "r²SCAN single point with electric field gradients (12 atoms, 432 k-points): 63 s on 4 vCPUs (Intel Xeon).", "r²SCAN single point (12 atoms, 448 k-points): 39 s on 4 vCPUs (AMD EPYC).", "Together these used 11 vCPU-minutes."]}}